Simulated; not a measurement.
{"subject": "Segregation of W in place of Al to the coincidence interface of Al3Sc(111) with Ru(0001)", "series": ["Guests in place of Al at the coincidence interface of Al3Sc(111) with Ru(0001), in which the guest changes", "W in place of Al at the interfaces of Al3Sc (L12), in which the other material or the faces that meet changes"], "method": "Plane-wave PAW r²SCAN, at a cutoff of 450 eV, with no spin–orbit coupling, zero-point energy or entropy. The periodic cell has 124 sites and one guest for every 0.87 nm² of the interface, 10.0 Å from its images. Its size is fixed, and its second interface, whose atoms are held, is 14.1 Å away across the Al3Sc. The learned potential PET-MAD proposed forms at the interface from 48 starts. r²SCAN relaxed 6 of those forms, mostly the likeliest to be lowest. The perfect crystal, in a cell of 108 sites, was searched likewise. Throughout, the perfect crystal included, the guest replaces one Al atom. It may prefer another sort of site, which isn't compared here. A guest beside a vacancy wasn't tried, and a large one may lie lower there. Nor was it tried on the sites of the Ru or inside that, where it may lie lower. Relaxations ran to 0.015 eV/Å, looser than the program's default, on 4 k-points with a Gaussian smearing of 0.25 eV. Each energy is a single point on 27 k-points, at a smearing of 0.15 eV, with a search for lower electronic states, extrapolated to no smearing. In those the program solves a few k-points and interpolates to the rest, which isn't its default, and the search's trials take a coarser mesh. The other cells' meshes are about as dense. The other methods are such single points on r²SCAN's lowest structures, scaled to their own volume of Al3Sc: PBEsol (360 eV, lengths × 0.9961) and RPBE (360 eV, lengths × 1.0128). Neighbours are an element's atoms up to 1.25 times as far as its nearest. A segregation energy is a form's energy less that of the guest's lowest form in the perfect crystal, so a negative one means that the interface binds it. Whether the guest would dissolve or precipitate isn't tested.", "known_errors": "In our tests on 6 cases at interfaces, twice the area moved the lowest segregation energy by 0.04 eV on average (8% of the mean size, and at most 0.11 eV), and the change in the work of separation by 0.07 eV on average (8% of the mean size, and at most 0.18 eV). Harder searches on other potentials found a form over 0.05 eV lower, in the bulk or at the interface, in none of 20 random cases, and on the faces in 4 of 20. None of those tests had a compound wire or SiO2. ", "lab_check": "Too few measurements could be compared to pass or fail our segregation energies at interfaces. Against the only one, a loosely measured enthalpy at Al's interface with Al₂O₃, r²SCAN bound the guest too weakly, by 57% of the measured size.", "clean_interface": {"method": "r²SCAN", "surface_cells_of_wire_and_partner": [3, 13], "angle_between_their_shortest_lattice_vectors_deg": 16.1, "wire_strain_percent": 0, "partner_principal_strains_percent": [2.7, 2.7], "wire_thickness_A": 14.1, "partner_thickness_A": 8.5, "wire_atoms_in_a_full_layer": 12, "wire_atoms_added_at_the_interface": 0, "wires_outer_layers": [{"atoms": 12, "spacing_from_the_partners_first_layer_A": 2.17}], "pairs_across_the_interface": {"Al-Ru": {"shortest_A": 2.42, "within_3.2_A": {"pairs_per_nm2": 31.1, "mean_A": 2.71}}, "Sc-Ru": {"shortest_A": 2.45, "within_3.79_A": {"pairs_per_nm2": 15.0, "mean_A": 3.11}}}, "work_of_separation_J_m2": 3.97, "work_of_parting_one_layer_within_the_wire_J_m2": 2.54, "found_by": "learned potentials' searches over translations and the number of the wire's formula units, with the lowest forms relaxed in r²SCAN. The orientation and termination were chosen, and the interface was kept sharp."}, "in_the_perfect_crystal": [{"form": "in place of Al", "r²SCAN": {"site_without_the_guest": {"neighbours": "4 Sc at a mean 2.89 Å and 8 Al at a mean 2.89 Å", "Voronoi_volume_A3": 17.1}, "guest_to_neighbours_A": {"Al": [2.79, 2.79, 2.79, 2.79, 2.8, 2.8, 2.8, 2.8], "Sc": [2.92, 2.92, 2.92, 2.92]}, "guest_Voronoi_volume_A3": 16.1, "largest_move_of_the_host_A": 0.1, "guest_Bader_charge_e": -2.03}}], "at_the_interface": [{"form": "in place of Al, 3.5 Å from the plane", "such_places_per_nm2": 3.46, "r²SCAN": {"site_without_the_guest": {"neighbours": "4 Sc at a mean 2.86 Å and 8 Al at a mean 2.92 Å", "Voronoi_volume_A3": 17.1}, "guest_to_neighbours_A": {"Al": [2.76, 2.77, 2.8, 2.84, 2.84, 2.85, 2.85, 2.86], "Sc": [2.84, 2.88, 2.91, 2.92]}, "guest_Voronoi_volume_A3": 16.2, "largest_move_of_the_host_A": 0.12, "guest_Bader_charge_e": -1.95, "segregation_energy_eV": -0.18}}, {"form": "in place of Al, 1.0 Å from the plane", "such_places_per_nm2": 3.46, "r²SCAN": {"site_without_the_guest": {"neighbours": "3 Ru at a mean 2.69 Å, 6 Al at a mean 2.95 Å and 3 Sc at a mean 2.89 Å", "Voronoi_volume_A3": 16.4}, "guest_off_that_site_A": 0.32, "guest_to_neighbours_A": {"Ru": [2.42, 2.87], "Al": [2.66, 2.72, 2.78, 2.84, 2.9, 2.9], "Sc": [2.86, 2.95, 2.98]}, "guest_Voronoi_volume_A3": 15.8, "largest_move_of_the_host_A": 0.35, "guest_Bader_charge_e": -1.52, "segregation_energy_eV": -0.05}}, {"form": "in place of Al, 3.5 Å from the plane", "such_places_per_nm2": 3.46, "r²SCAN": {"site_without_the_guest": {"neighbours": "8 Al at a mean 2.91 Å and 4 Sc at a mean 2.89 Å", "Voronoi_volume_A3": 17.3}, "guest_to_neighbours_A": {"Al": [2.75, 2.76, 2.79, 2.82, 2.82, 2.83, 2.86, 2.87], "Sc": [2.88, 2.9, 2.94, 2.95]}, "guest_Voronoi_volume_A3": 16.3, "largest_move_of_the_host_A": 0.13, "guest_Bader_charge_e": -2.11, "segregation_energy_eV": 0.02}}, {"form": "in place of Al, 1.1 Å from the plane", "such_places_per_nm2": 3.46, "r²SCAN": {"site_without_the_guest": {"neighbours": "3 Ru at a mean 2.71 Å, 6 Al at a mean 2.90 Å and 3 Sc at a mean 2.96 Å", "Voronoi_volume_A3": 16.5}, "guest_to_neighbours_A": {"Ru": [2.41, 2.82], "Al": [2.65, 2.74, 2.77, 2.79, 2.87, 2.95], "Sc": [2.93, 2.96, 3.05]}, "guest_Voronoi_volume_A3": 15.8, "largest_move_of_the_host_A": 0.31, "guest_Bader_charge_e": -1.4, "segregation_energy_eV": 0.04}}, {"form": "in place of Al, 3.5 Å from the plane (the roomiest site)", "such_places_per_nm2": 3.46, "r²SCAN": {"site_without_the_guest": {"neighbours": "8 Al at a mean 2.92 Å and 4 Sc at a mean 2.90 Å", "Voronoi_volume_A3": 17.5}, "guest_to_neighbours_A": {"Al": [2.77, 2.77, 2.81, 2.81, 2.81, 2.82, 2.83, 2.84], "Sc": [2.88, 2.92, 2.95, 2.97]}, "guest_Voronoi_volume_A3": 16.3, "largest_move_of_the_host_A": 0.19, "guest_Bader_charge_e": -2.02, "segregation_energy_eV": 0.11}}, {"form": "in place of Al, 1.0 Å from the plane (the tightest site)", "such_places_per_nm2": 3.46, "r²SCAN": {"site_without_the_guest": {"neighbours": "3 Ru at a mean 2.74 Å, 6 Al at a mean 2.92 Å and 3 Sc at a mean 2.93 Å", "Voronoi_volume_A3": 16.2}, "guest_to_neighbours_A": {"Ru": [2.5, 2.52], "Al": [2.64, 2.64, 2.9, 2.92, 2.97, 3.02], "Sc": [2.94, 2.96, 3.01]}, "guest_Voronoi_volume_A3": 15.7, "largest_move_of_the_host_A": 0.18, "guest_Bader_charge_e": -1.25, "segregation_energy_eV": 0.18}}], "lowest_form": {"segregation_energy_eV": {"r²SCAN": -0.18, "PBEsol": -0.16, "RPBE": -0.12}, "agreement": "The methods agree on the sign. In r²SCAN, PBEsol and RPBE the interface binds the guest. They span 0.06 eV, or 33% of the largest."}, "cohesion": {"method": "The cell is parted between its two materials by 13 Å of vacuum, with a dipole correction, and relaxed. The change in the work of separation is the guest's energy on the faces less that in its lowest form at the interface (Rice and Wang's measure), so a positive one strengthens it and a negative one embrittles it. This is ideal brittle parting, with no plasticity, and it matters only as far as the guest gathers there. r²SCAN relaxed 2 of the potential's forms on the faces. The two materials stay joined at the cell's second interface.", "lab_check": "This sort missed its lab check, of the sign of a guest's effect on adhesion. With the guest in the lowest form that counted on either face, r²SCAN (in some cases r²SCAN+rVV10) had the right sign in 12 of 13 cases where it lowers a measured adhesion, and in 6 of 11 where it raises one (3 of 11 before we found values on oxides' faces unsound, and stopped counting them). With the guest kept on the wire's face those were 9 of 13 and 9 of 11. Most of the measurements are loose, and a bare face can be far more reactive than a real one.", "doubts": ["Some of these results are doubtful; see the notes after them."], "with_the_guest_on_the_face_of_the_wire": {"form": "in place of Al, 2.5 Å beneath the outermost plane of the face of Al3Sc", "r²SCAN": {"site_without_the_guest": {"neighbours": "8 Al at a mean 2.92 Å and 4 Sc at a mean 2.88 Å", "Voronoi_volume_A3": 17.3}, "guest_to_neighbours_A": {"Al": [2.8, 2.81, 2.81, 2.81, 2.83, 2.83, 2.84, 2.85], "Sc": [2.85, 2.91, 2.91, 2.93]}, "guest_Voronoi_volume_A3": 16.3, "largest_move_of_the_host_A": 0.17, "guest_Bader_charge_e": -1.88, "change_in_work_function_eV": -0.08, "segregation_energy_eV": 0.12}, "change_in_work_of_separation_eV_per_guest": {"r²SCAN": 0.3, "PBEsol": 0.28, "RPBE": 0.31}, "at_this_coverage": {"r²SCAN": {"J_m2": 0.06, "percent_of_the_clean_work": 1.4}}, "agreement": "The methods agree on the sign. In r²SCAN, PBEsol and RPBE it raises the work of this parting, which may not be the easiest. They span 0.03 eV, or 10% of the largest."}, "with_the_guest_on_the_face_of_the_other_material": "No form there counted, so there's no value, though that parting may be the easier one.", "notes_on_the_results": {"doubts": ["The clean Al3Sc parts more easily within itself, so this isn't where the joint would break, and its own atoms may also gain by staying on the other face."]}}, "structure": {"about": "The lowest form at the interface, relaxed in r²SCAN, in Å, from the guest outwards. The interface is normal to z.", "cell": [[8.669, 5.005, 0.0], [-8.669, 5.005, 0.0], [0.0, 0.0, 22.54]], "atoms": "W 0.00 0.00 0.00; Al 1.41 -2.38 -0.02; Al 1.39 0.63 2.31; Al 2.80 0.01 -0.01; Sc -1.47 0.88 2.27; Al -1.45 -0.75 -2.33; Al 0.03 -1.57 2.37; Al -2.84 0.07 -0.08; Al -1.43 2.46 -0.07; Al -0.06 1.65 -2.33; Sc -1.52 -2.44 -0.03; Sc 1.40 2.55 -0.04; Sc 1.43 -0.80 -2.42; Al -0.04 -3.29 -2.41; Al 2.85 1.71 -2.41; Al -2.94 1.73 -2.42; Al -0.04 3.41 2.45; Al -3.17 -1.47 2.40; Al 3.11 -1.77 2.43; Ru -0.35 -0.25 4.53; Al -1.42 -3.82 2.45; Al 2.61 3.25 2.44; Sc 1.43 -4.13 2.28; Al -0.06 -4.95 -0.03; Al 2.85 -3.29 -2.40; Al 4.30 -0.78 -2.40; Sc 4.34 -2.45 -0.05; Sc 4.33 0.89 2.31; Al -2.92 -3.26 -2.42; Al -0.04 -1.62 -4.76; Al 1.40 0.90 -4.75; Al -4.40 -2.45 -0.04; Al 1.39 4.20 -2.42; Sc -4.39 -0.78 -2.41; Al -4.36 0.89 2.43; Sc -1.49 0.88 -4.78; Ru 1.69 1.69 4.54; Ru 2.23 -0.96 4.53; Ru -1.06 2.42 4.53; Ru 0.27 -2.99 4.50; Ru -3.01 0.45 4.53; Ru -2.35 -2.27 4.56; Al 5.75 0.07 -0.04; Al 2.86 -1.62 -4.78; Al -5.80 0.03 -0.04; Al -2.91 -1.62 -4.76; Al -0.04 3.38 -4.77; Ru 1.03 4.33 4.53; Ru 4.31 0.88 4.75; Sc 1.40 -4.13 -4.79; Al -1.48 -4.12 -4.78; Sc 4.30 0.89 -4.78; Al -4.38 0.88 -4.78; Al 5.99 -1.50 2.36; Ru 0.09 1.28 6.61; Ru 0.72 -1.46 6.63; Ru -4.92 -1.43 4.54; Ru -1.91 -0.68 6.61; Ru 4.91 -1.80 4.55; Al -0.04 0.07 -7.13; Ru 2.71 0.50 6.67; Ru -2.60 2.03 6.61; Ru -5.71 1.32 4.53; Ru -1.24 -3.41 6.63; Sc 7.18 -0.77 -2.40; Al 5.73 -1.62 -4.76; Ru 2.12 3.21 6.64; Al 2.87 0.07 -7.13; Al -2.91 0.04 -7.13; Sc -1.47 -2.47 -7.14; Al -5.82 -1.62 -4.78; Al 1.41 -2.46 -7.16; Al -1.50 2.54 -7.13; Sc 1.42 2.57 -7.14; Ru -0.54 3.95 6.63; Ru 3.37 -2.18 6.64; Ru 1.41 -4.12 6.63; Ru -4.60 0.15 6.63; Ru -3.90 -2.57 6.68; Ru 6.92 0.00 4.53; Ru 5.43 -0.31 6.68; Ru -0.38 -0.29 8.67; Sc 4.28 -2.46 -7.15; Al -0.04 -4.95 -7.16; Al -4.36 -2.47 -7.13; Ru 1.64 1.67 8.71; Ru -1.00 2.41 8.67; Ru 2.25 -1.06 8.71; Al 5.72 0.05 -7.13; Ru -3.04 0.53 8.67; Ru 0.29 -3.00 8.72; Al -5.82 0.05 -7.16; Ru -2.35 -2.22 8.71; Sc 1.48 -0.68 -9.45; Al -1.31 -0.78 -9.51; Al -0.12 1.85 -9.51; Ru 4.30 0.88 8.71; Ru 1.00 4.35 8.72; Al -3.00 1.57 -9.51; Ru -5.02 -1.37 8.72; Al 0.05 -3.22 -9.64; Ru 4.95 -1.82 8.71; Al 2.85 1.80 -9.65; Sc -4.31 -0.90 -9.45; Ru -5.72 1.29 8.72; Al 4.24 -0.84 -9.65; Al -2.84 -3.32 -9.65; Ru 0.13 1.17 10.73; Ru -2.03 -0.66 10.73; Ru 0.59 -1.47 10.82; Ru 2.76 0.47 10.79; Ru 7.02 0.07 8.71; Ru -2.53 2.13 10.73; Al -5.79 1.61 -9.64; Ru -1.30 -3.40 10.78; Ru 2.15 3.17 10.78; Ru -0.47 3.84 10.82; Ru 3.40 -2.13 10.78; Ru 1.41 -4.13 10.86; Ru -4.54 0.27 10.82; Ru -3.95 -2.58 10.79; Sc 7.07 -0.78 -9.45; Ru 5.43 -0.25 10.79; Al -7.36 -0.75 -9.64"}, "run_times": ["relaxations with the learned potential PET-MAD, which propose the guest's sites, 3 runs (108 to 124 atoms): 38 to 191 s each on 16 vCPUs (Intel Xeon).", "r²SCAN relaxation, 14 runs (108 to 124 atoms): 72 to 746 s each on 8 vCPUs (AMD EPYC, Intel Xeon).", "r²SCAN single point, with a search for lower electronic states, in the DFT code, 2 runs (108 atoms): 221 to 405 s each on 8 vCPUs (AMD EPYC).", "PBEsol stresses of the perfect crystal, for its lattice, in the DFT code (4 atoms): 5 s on 16 vCPUs (AMD EPYC).", "PBEsol single point, with a search for lower electronic states, in the DFT code, 2 runs (108 atoms): 75 to 263 s each on 8 vCPUs (AMD EPYC, Intel Xeon).", "RPBE stresses of the perfect crystal, for its lattice, in the DFT code (4 atoms): 5 s on 16 vCPUs (AMD EPYC).", "RPBE single point, with a search for lower electronic states, in the DFT code, 2 runs (108 atoms): 100 to 255 s each on 8 vCPUs (AMD EPYC, Intel Xeon).", "r²SCAN single point, with a search for lower electronic states, in the DFT code, 8 runs (124 atoms): 372 to 1,605 s each on 16 vCPUs (AMD EPYC, AMD EPYC 9755, Intel Xeon, Intel Xeon 6975P-C, Intel Xeon Platinum 8488C).", "PBEsol single point, with a search for lower electronic states, in the DFT code, 2 runs (124 atoms): 132 to 263 s each on 16 vCPUs (AMD EPYC, Intel Xeon 6975P-C).", "RPBE single point, with a search for lower electronic states, in the DFT code, 2 runs (124 atoms): 222 to 254 s each on 16 vCPUs (AMD EPYC, Intel Xeon 6975P-C).", "r²SCAN single point, with a search for lower electronic states, in the DFT code (124 atoms): 45 s on one H200.", "PBEsol single point, with a search for lower electronic states, in the DFT code (124 atoms): 28 s on one H100.", "PBEsol single point, with a search for lower electronic states, in the DFT code (124 atoms): 22 s on one H200.", "RPBE single point, with a search for lower electronic states, in the DFT code (124 atoms): 44 s on one H100.", "RPBE single point, with a search for lower electronic states, in the DFT code (124 atoms): 21 s on one H200."]}